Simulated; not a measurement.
{"molecule": "NH", "what": "The cross section and rate for the ionisation of imidogen by electrons, with its polarisability, in the gas", "formula": "HN", "about": "Each species is calculated as one molecule in vacuum, in its lowest form found. Molecules are chosen to fill series, and some have never been made.", "series": ["The ions of MH, in the gas", "The ions of NX, in the gas", "The ions of NHₙ, in the gas", "The ions of NHFₙ, in the gas", "The ions of NHClₙ, in the gas", "The ions of NHBrₙ, in the gas"], "method": {"structure": "The lowest form found of the neutral, a triplet, from starts that the learned potential OrbMol-v2 proposed. It was relaxed in ωB97X-D3(BJ), in PySCF.", "cross_section": "The binary-encounter-Bethe (BEB) model of Kim and Rudd (Phys. Rev. A 50, 3954), a formula with no fitted constant, on the binding and kinetic energies of Hartree–Fock orbitals from PySCF 2.15.1. Those are in def2-TZVP. The level with the largest share (97%) of the orbital that ωB97X-D3(BJ)'s ion lacks is moved to ωB97M-V's vertical ionisation energy, as is any that lies above that, and the others keep Hartree–Fock's energies, which are often too deep. The rates depend strongly on those levels, so they're rougher than the peak. It's the total over all the ions that a collision gives, but leaves out excitation followed by autoionisation. Orbitals of like energies are listed together.", "on_G₀W₀'s_levels": "The same sum, on ωB97X-D3(BJ)'s orbitals in that basis, with their binding energies from PySCF's G₀W₀ (density-fitted, by analytic continuation), and with no level moved. Each estimates a band of the photoelectron spectrum, without spin–orbit coupling, though beyond about 20 eV a real band often breaks up into satellites. Levels that DFT puts deeper than 40 eV only keep DFT's energies, and are marked so. A level's make-up is Löwdin's, in the free atoms' orbitals. Each spin has levels of its own, which only roughly stand for the ion's multiplets.", "dipole_and_polarisability": "ωB97M-V without its VV10 term, in PySCF, with all electrons in x2c-TZVPPall and diffuse functions. The polarisability is the electronic part alone, from the dipole in small static fields."}, "checks_against_measurements": ["On 13 measured peak cross sections of main-group molecules (etchants, CO2 and halides of Si, Ga, Ge and Sn), BEB on Hartree–Fock's levels is off by a mean of 1.54 Å² (20.6%), and it misses the limits that were set beforehand (20% in values, 50% in their differences, and 85% of those with the right sign). Its mean signed error is -9.8%, and its largest is 3.71 Å². Its differences between related molecules are 38% off, and 10 of the 11 that are clearly not zero have the right sign. On those 13, BEB on G₀W₀'s levels is off by 22.7%, and misses the limits too. On 7 more (alcohols, oxides of nitrogen and C2H2), which are too few to judge, the two are off by 12.5% and 20.6%, or 16.1% and 19.5% with a rough value for SiMe4.", "The rates, and the cross sections away from the peak, aren't checked.", "On 240 measured photoelectron bands up to 20 eV, of 50 small closed-shell molecules with no metal (matched in order), G₀W₀ is off by a mean of 0.24 eV (1.6%) and at most 1.0 eV, which passes the limit of 3% that was set beforehand. On 58 measured first bands of closed shells, many with heavy atoms, G₀W₀ is off by a mean of 0.15 eV (1.3%) and at most 0.5 eV, which passes the limit of 3% that was set beforehand. Radicals' aren't checked.", "On 16 measured polarisabilities (of hydrides, halides, three metallocenes and OsO4), ωB97M-V is off by a mean of 0.31 Å³ (3.6%), which passes the limit of 6% that was set beforehand, as do its trends. It had no case like this one, so this counts as unchecked."], "doubts": ["Some of these results are doubtful; see the notes after them."], "vertical_ionisation_energy_eV": {"ωB97M-V": 13.48, "PBE0-D3(BJ)": 13.74, "r²SCAN-D4": 13.68, "B2GP-PLYP-D3(BJ)": 13.55, "CCSD(T)": 13.52}, "Hartree–Fock_orbitals_[binding_eV,kinetic_eV,electrons]": [[13.8, 42.4, 1], [14.9, 49.6, 2, "moved to the ionisation energy"], [15.9, 43.2, 1], [25.0, 47.7, 1], [31.9, 58.4, 1], [424.7, 602.3, 2]], "BEB_cross_section_Å²": {"15 eV": 0.107, "20 eV": 0.554, "30 eV": 1.22, "50 eV": 1.87, "70 eV": 2.07, "100 eV": 2.09, "200 eV": 1.74, "500 eV": 1.06, "1000 eV": 0.649}, "its_peak": {"eV": 86, "Å²": 2.1}, "BEB_rate_coefficient_for_Maxwellian_electrons_m³_per_s": {"kT = 2 eV": {"value": 1.5e-17, "with_the_methods'_highest_and_lowest_ionisation_energies": [1.4e-17, 1.5e-17]}, "kT = 3 eV": {"value": 2e-16, "with_the_methods'_highest_and_lowest_ionisation_energies": [1.9e-16, 2e-16]}, "kT = 5 eV": {"value": 1.8e-15, "with_the_methods'_highest_and_lowest_ionisation_energies": [1.7e-15, 1.8e-15]}, "kT = 10 eV": {"value": 1.2e-14, "with_the_methods'_highest_and_lowest_ionisation_energies": [1.1e-14, 1.2e-14]}}, "on_G₀W₀'s_levels": {"G₀W₀_levels_[binding_eV,kinetic_eV,electrons,make-up]": [[13.5, 49.5, 2, "99% N 2p"], [13.7, 43.6, 1, "67% N 2p, 21% N 2s"], [15.4, 44.8, 1, "71% N 2p"], [24.5, 50.8, 1, "66% N 2s, 27% H 1s"], [28.1, 57.4, 1, "76% N 2s, 20% H 1s"], [393.7, 601.6, 2, "100% N 1s", "DFT's"]], "BEB_cross_section_Å²": {"15 eV": 0.108, "20 eV": 0.569, "30 eV": 1.25, "50 eV": 1.92, "70 eV": 2.12, "100 eV": 2.14, "200 eV": 1.78, "500 eV": 1.08, "1000 eV": 0.664}, "its_peak": {"eV": 86, "Å²": 2.15}, "BEB_rate_coefficient_for_Maxwellian_electrons_m³_per_s": {"kT = 2 eV": 1.6e-17, "kT = 3 eV": 2.1e-16, "kT = 5 eV": 1.9e-15, "kT = 10 eV": 1.2e-14}, "agreement": "Its first level, at 13.49 eV, is within 1% of ωB97M-V's vertical ionisation energy. Its peak is 2% above that on Hartree–Fock's levels, and its rate at kT = 3 eV is 3% above theirs."}, "in_ωB97M-V": {"dipole_moment_D": 1.54, "mean_polarisability_Å³": 1.48}, "atoms_in_ωB97X-D3(BJ)_Å": "N 0.000 0.000 0.000; H -0.976 -0.255 0.259", "notes_on_the_results": {"doubts": ["In the reference determinant of CCSD(T), NH⁺ at the neutral's structure is a mixture of spins (⟨S²⟩ is 1.06, against 0.75 for a pure doublet), which makes CCSD(T) less sure."]}, "run_times": ["ωB97X-D3(BJ) relaxations of a neutral species, with its vibrations, and its single points in four functionals and with spin–orbit coupling, and its ions at that structure, its Hartree–Fock orbitals and its dipole in small fields, in PySCF (2 atoms): 29 s on 4 vCPUs (AMD EPYC).", "ωB97X-D3(BJ) single points of a neutral and its cation, with the neutral's Hartree–Fock orbitals and G0W0 levels, in PySCF (2 atoms): 5 s on 4 vCPUs (AMD EPYC)."]}